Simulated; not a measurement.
{"formula": "Y3Cu2Al4", "space_group": "C2/m", "property": "electric field gradients and quadrupole couplings", "method": {"name": "r²SCAN", "program": "dft", "known_error": "In our tests on 74 crystals, 83 quadrupole couplings of various elements lay typically 10% from the measured ones, and within 25% four times in five, though small ones can be far off."}, "notes": ["The gradients are for atoms at rest. Vzz is the tensor's principal value of largest size. A coupling is the size of eQVzz/h, for the isotope's tabulated quadrupole moment Q (Stone, IAEA, INDC(NDS)-0833, 2021). A site's number counts its element's sites in the structure's order."], "values": {"sites": {"Y1": {"Vzz_1e21_V_per_m2": -4.03, "asymmetry": 0.61}, "Y2": {"Vzz_1e21_V_per_m2": -5.01, "asymmetry": 0.34}, "Cu": {"Vzz_1e21_V_per_m2": 5.2, "asymmetry": 0.23, "Vzz_axis": "at 88° to its shortest bond (to Al)", "isotope": "63Cu", "quadrupole_coupling_size_MHz": 27.7, "highest_NQR_line_MHz": 14.0}, "Al1": {"Vzz_1e21_V_per_m2": 2.4, "asymmetry": 0.27, "isotope": "27Al", "quadrupole_coupling_size_MHz": 8.51, "highest_NQR_line_MHz": 2.52}, "Al2": {"Vzz_1e21_V_per_m2": 2.59, "asymmetry": 0.38, "isotope": "27Al", "quadrupole_coupling_size_MHz": 9.16, "highest_NQR_line_MHz": 2.68}}}, "structure": {"cell": {"a": 10.532, "b": 4.425, "c": 8.438, "beta": 112.21}, "sites": [["Y", "2a", 0, 0, 0], ["Y", "4i", 0.3252, 0, 0.3486], ["Cu", "4i", 0.4052, 0, 0.7339], ["Al", "4i", 0.0312, 0, 0.3624], ["Al", "4i", 0.2703, 0, 0.9257]], "relaxed_in": "r²SCAN", "starting_structure": "a calculated one from the Alexandria database"}, "ground_state": {"method": "r²SCAN", "program": "dft", "energy_above_hull_meV_per_atom": 40, "magnetic_order": "none"}, "notes_on_the_results": {"notes": ["By Löwdin's projections, Cu's d orbitals hold 9.69 electrons, and dxy + dx²−y² − (dxz + dyz)/2 − dz² is −0.04, with z along the axis of Vzz. These counts move charge from anions to cations, so they compare only between sites with like neighbours, and to about 0.03 electron. A positive imbalance makes Vzz more positive, but uneven p orbitals, which aren't counted, often outweigh it.", "At Y1, Y2, Al1 and Al2, a coarser mesh of k-points may change the gradient by up to a quarter, or by 0.04 × 10²¹ V/m² where it is small."]}, "run_times": {"this_property": ["r²SCAN single point with electric field gradients, 2 runs (9 atoms): 19 s (1,152 k-points) and 29 s (2,304 k-points) on 16 vCPUs (AMD EPYC).", "r²SCAN single point (9 atoms, 576 k-points): 13 s on 16 vCPUs (AMD EPYC).", "Together these used 16 vCPU-minutes."]}}